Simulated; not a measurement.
{"material": "A free film of rutile (P4₂/mnm) TiO2 with (100) faces, 6 layers of cations thick, in a 2×2 cell, at its crystal's own lattice, with 1 × (3 O replaced by 2 N) on each face of the cell", "series": ["A free film of rutile (P4₂/mnm) TiO2 with (100) faces, 6 layers of cations thick, in a 2×2 cell, at its crystal's own lattice, with both faces ended alike. What changes is the ending."], "method": "Plane-wave PAW DFT in VASP 6.6.1, with static nuclei and a 600 eV cutoff, on a neutral periodic film of Ti24O42N4 with 14 Å of vacuum and a dipole correction. It was cut from the crystal's r²SCAN+rVV10 structure (indexed on a cell of 4.584, 4.584 and 2.951 Å at 90.0°, 90.0° and 90.0°), with a face of 5.901 × 9.168 Å at 90.0°. Energies are on a 2×1 k-mesh that is shifted off Γ. Levels are on a 2×2 one with Γ, which can miss a band's edge, and so are HSE06's energies, as differences from r²SCAN+rVV10's. One-shot HSE06 is HSE06's energy and levels on r²SCAN+rVV10's orbitals, without self-consistency. There is no vibrational energy, substrate or electrode. The learned potential PET-MAD, with an electrostatic term of ours, relaxed 766 arrangements of a face on 1 cut of the crystal, with the inside held, and then 48 whole films. With its steps, r²SCAN+rVV10 relaxed 6 structures, and this is the lowest that keeps the phase. The others ended +0.00, +0.03, +0.30, +0.43 and +0.51 eV from it. No larger cell was searched, and no other phase unless the film fell into it. Its cations were cut only as they can be in the face's smallest cell. Every atom was free, with no symmetry. The other functionals' values are single points on that structure and on its crystal's. By our own marks, a film keeps its phase if at most a twentieth of its middle layers' bonds break, as few are new, and as vectors they lie within 0.35 Å of the crystal's on average. A bond that moves by over 1.2 Å counts as broken.", "known_errors": ["We have no measured energy for this sort of ending.", "The crystals' ionisation energies in HSE06, one-shot or self-consistent, against 9 from photoemission on oxides and GaN: 7% off on average (our mark is 10%), and 3 are too large in size; the changes between them are 71% off (mark 50%), and 24 of 27 go the right way. This missed our marks.", "A search with twice the effort, from another seed, found a lower form, by over 0.02 J/m², in 3 of 34 films with an ending or moved ions that keep their phase. The largest gain was 0.09 J/m², or 8% of their mean surface energy.", "The records give the forms so found, but a film with no such start may have missed as much.", "In PBEsol, Quantum ESPRESSO's energies for each area differ from VASP's by 1.1% on average, in 82 of our bare films.", "On average over the 83 of our bare TiO2 films that had both, one-shot HSE06 differs from self-consistent HSE06 by 1.2% in the energy for each area, -0.04 eV (-0.4%) in the ionisation energy and +0.40 eV (+10.1%) in the gap.", "All these functionals put the anatase, brookite and α-PbO₂-type crystals under rutile, but calorimetry has the first two 27 and 7 meV per cation over it (Ranade et al., 2002), so comparisons of TiO2's phases are biased against rutile."], "thickness_at_the_crystal's_density_nm": 1.38, "r²SCAN+rVV10_phase": "Of the 72 bonds that its middle has as cut, it has broken 0, and it has made 0 new. As vectors they lie 0.15 Å from the crystal's. The coordination there is 5.8. So it keeps its phase.", "energies": {"about": "The film's energy over that of its crystal and the gases, for the area of its two faces, so it's their mean. The cell takes up 4 NH3 and gives off 6 H2O, as free molecules at 0 K.", "surface_energy_J_per_m2": {"r²SCAN+rVV10": 2.647, "r²SCAN": 2.355, "PBEsol": 2.118, "LDA": 2.522, "one-shot HSE06": 2.039, "spread_as_percent_of_the_main_value": 23}, "the_compound's_usual_phase": "rutile (P4₂/mnm)", "the_film's_energy_over_that_phase's_crystal_and_the_gases_meV_per_cation": {"r²SCAN+rVV10": 745.0, "r²SCAN": 662.7, "PBEsol": 596.0, "LDA": 709.7, "one-shot HSE06": 573.7}, "coverage": "1.85 × (3 O replaced by 2 N) per nm²", "energy_of_the_change_from_the_bare_film_eV": {"for": "each (3 O replaced by 2 N)", "r²SCAN+rVV10": 5.01, "r²SCAN": 4.846, "PBEsol": 4.406, "LDA": 4.894, "one-shot HSE06": 4.346, "methods_agree_on_the_sign": "yes"}}, "r²SCAN+rVV10_stress": {"about": "The film's stress beyond its crystal's, as the mean of its two faces. It's positive where a face would shrink, and x is along the cell's first axis.", "surface_stress_N_per_m": {"xx": -0.11, "yy": -1.66, "xy": -0.1}}, "levels_eV": {"the_top's_vacuum_over_the_bottom's": {"r²SCAN+rVV10": 0.05, "r²SCAN": 0.05, "PBEsol": 0.05, "LDA": 0.05}, "about_the_edges": "Against the vacuum beside each face. The film's own edges are its last filled and first empty levels, wherever in the film they lie. The crystal's edges are those of the bulk, placed by the mean potential at the middle layers' cations, so they leave out surface states and confinement.", "the_film's_own_edges": {"r²SCAN+rVV10": {"top": {"ionisation_energy": 7.31, "electron_affinity": 5.11}, "bottom": {"ionisation_energy": 7.26, "electron_affinity": 5.07}, "gap": 2.19}, "one-shot HSE06": {"top": {"ionisation_energy": 7.8, "electron_affinity": 4.21}, "bottom": {"ionisation_energy": 7.76, "electron_affinity": 4.17}, "gap": 3.59}}, "the_crystal's_edges": {"r²SCAN+rVV10": {"top": {"ionisation_energy": 7.39, "electron_affinity": 5.19}, "bottom": {"ionisation_energy": 7.35, "electron_affinity": 5.14}, "gap": 2.2}, "one-shot HSE06": {"top": {"ionisation_energy": 8.08, "electron_affinity": 4.27}, "bottom": {"ionisation_energy": 8.03, "electron_affinity": 4.22}, "gap": 3.81}}, "change_in_the_crystal's_ionisation_energy_from_the_bare_film_as_the_faces'_mean": {"r²SCAN+rVV10": -0.31, "one-shot HSE06": -0.31, "methods_agree_on_the_sign": "yes"}}, "r²SCAN+rVV10_structure": {"about": "Coordinations are Hoppe's effective ones, with their weighted bond lengths. An anion's charge is Bader's, with its hydrogens'. A face's anions are those down to 1.2 Å under its outer layer of cations.", "space_group_within_0.05_A": "P1", "its_cut_leaves_two_like_faces": true, "the_crystal": {"coordination": 6.0, "bond_A": 1.954, "bader_charge_e": 2.37, "anions": ["16 O on 3 cations at 1.95 Å, -1.18 e"]}, "layers_of_cations_from_the_top": {"coordination": [4.2, 5.2, 5.9, 5.7, 5.3, 4.2], "bond_A": [1.867, 1.933, 1.949, 1.942, 1.936, 1.865], "bader_charge_e": [2.2, 2.3, 2.35, 2.35, 2.3, 2.19]}, "spacings_between_them_A": [2.297, 2.338, 2.292, 2.331, 2.295], "their_changes_from_the_crystal's_percent": [0.2, 2.0, 0.0, 1.7, 0.2], "each_face's_anions_and_any_foreign_ones_inside": {"top": ["1 N on 3 cations at 1.89 Å, -1.37 e", "4 O on 2 cations at 1.83 Å, -1.10 e", "2 O on 3 cations at 2.00 Å, -1.21 e"], "bottom": ["1 N on 3 cations at 1.89 Å, -1.36 e", "4 O on 2 cations at 1.83 Å, -1.10 e", "2 O on 3 cations at 2.00 Å, -1.20 e"], "inside": ["2 N on 3 cations at 1.90 Å, -1.38 e"]}, "cell_A": [[5.901, 0.0, 0.0], [0.0, 9.168, 0.0], [0.0, 0.0, 27.6]], "fractional_positions": {"O": "0.0047 0.1951 0.7461; 0.4999 0.6371 0.7457; 0.4982 0.1934 0.7451; 0.9991 0.7866 0.7320; 0.0015 0.3673 0.6783; 0.5000 0.3638 0.6770; 0.2446 0.0969 0.6607; 0.7535 0.6065 0.6572; 0.2451 0.6059 0.6569; 0.2437 0.8961 0.5987; 0.7535 0.8982 0.5978; 0.7494 0.4027 0.5930; 0.2490 0.4030 0.5929; 0.5005 0.6554 0.5744; 0.9970 0.6537 0.5733; 0.4984 0.1572 0.5720; 0.9992 0.1571 0.5718; 0.9981 0.8611 0.5120; 0.4987 0.8587 0.5119; 0.9987 0.3580 0.5095; 0.4991 0.3577 0.5092; 0.2486 0.6101 0.4908; 0.7495 0.6099 0.4903; 0.2479 0.1079 0.4887; 0.7482 0.1072 0.4886; 0.2500 0.4100 0.4281; 0.2471 0.8994 0.4275; 0.7499 0.9017 0.4264; 0.7449 0.4069 0.4261; 0.4995 0.6541 0.4057; 0.9987 0.6531 0.4056; 0.0033 0.1471 0.4044; 0.4918 0.1432 0.4034; 0.4936 0.8561 0.3423; 0.0038 0.8568 0.3421; 0.4920 0.3453 0.3407; 0.7486 0.6127 0.3217; 0.2506 0.6148 0.3208; 0.2481 0.0506 0.2706; 0.7471 0.4332 0.2557; 0.2533 0.4374 0.2545; 0.7502 0.9002 0.2539", "Ti": "0.2735 0.7221 0.7103; 0.7233 0.7241 0.7102; 0.2502 0.2382 0.7091; 0.7535 0.2384 0.7086; 0.5123 0.9880 0.6365; 0.4993 0.4885 0.6252; 0.9992 0.4932 0.6249; 0.9980 0.0218 0.6187; 0.2532 0.7588 0.5450; 0.7466 0.7551 0.5449; 0.2599 0.2493 0.5384; 0.7386 0.2487 0.5382; 0.0080 0.5121 0.4644; 0.9994 0.9934 0.4588; 0.5216 0.5058 0.4566; 0.4992 0.9986 0.4546; 0.2471 0.2688 0.3831; 0.7523 0.7398 0.3726; 0.2479 0.7416 0.3724; 0.7657 0.2420 0.3684; 0.0017 0.4821 0.2915; 0.4993 0.4810 0.2913; 0.9714 0.9840 0.2906; 0.5230 0.9806 0.2904", "N": "0.4962 0.8523 0.6885; 0.7643 0.0925 0.6618; 0.0136 0.3416 0.3398; 0.7440 0.1053 0.3146"}}, "run_times": ["a crystal's r²SCAN+rVV10 relaxation in VASP, with steps from PET-MAD, 2 runs (6 atoms): 218 to 370 s each on 8 vCPUs (AMD EPYC, Intel Xeon).", "a search of the faces with the learned potential PET-MAD, 5 runs (18 to 70 atoms): 155 to 436 s each on 16 vCPUs (AMD EPYC, Intel Xeon).", "a film's r²SCAN+rVV10 relaxation in VASP, with steps from PET-MAD (18 atoms): 491 s on 8 vCPUs (Intel Xeon).", "a film's r²SCAN+rVV10 relaxation in VASP, with steps from PET-MAD, 8 runs (70 atoms): 1,044 to 2,388 s each on 16 vCPUs (AMD EPYC, Intel Xeon).", "relaxations with the learned potential PET-MAD (70 atoms): 38 s on 8 vCPUs (Intel Xeon).", "a film's single points in VASP, in r²SCAN+rVV10, r²SCAN, PBEsol and the LDA, with Bader's charges by critic2 (70 atoms): 2,081 s on 16 vCPUs (Intel Xeon).", "a film's one-shot HSE06 single point in VASP, after one in r²SCAN+rVV10 (70 atoms): 1,641 s on 32 vCPUs (AMD EPYC).", "a crystal's single points in VASP, in r²SCAN+rVV10, r²SCAN, PBEsol and the LDA, with Bader's charges by critic2, 3 runs (6 to 24 atoms): 78 to 435 s each on 8 vCPUs (AMD EPYC, Intel Xeon).", "a crystal's one-shot HSE06 single point in VASP, after one in r²SCAN+rVV10 (24 atoms): 330 s on 16 vCPUs (Intel Xeon).", "a crystal's one-shot HSE06 single point in VASP, after one in r²SCAN+rVV10, 2 runs (6 atoms): 182 to 351 s each on 8 vCPUs (AMD EPYC).", "a film's single points in VASP, in r²SCAN+rVV10, r²SCAN, PBEsol and the LDA, with Bader's charges by critic2 (18 atoms): 339 s on 8 vCPUs (AMD EPYC).", "a film's one-shot HSE06 single point in VASP, after one in r²SCAN+rVV10 (18 atoms): 301 s on 16 vCPUs (AMD EPYC).", "a film's HSE06 single point in VASP, after one in r²SCAN+rVV10 (18 atoms): 3,705 s on 32 vCPUs (AMD EPYC).", "a crystal's HSE06 single point in VASP, after one in r²SCAN+rVV10 (6 atoms): 1,736 s on 16 vCPUs (AMD EPYC).", "a crystal's r²SCAN+rVV10 relaxation in VASP, with steps from PET-MAD, 2 runs (12 to 24 atoms): 394 to 976 s each on 16 vCPUs (AMD EPYC, Intel Xeon).", "a molecule's r²SCAN+rVV10 relaxation in VASP, and its single points in the other functionals, 2 runs (3 to 4 atoms): 344 to 457 s each on 16 vCPUs (AMD EPYC, Intel Xeon)."]}